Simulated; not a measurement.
{"formula": "MnPd7Ge2", "space_group": "I4/mmm", "property": "magnetocrystalline anisotropy and orbital moments", "method": {"name": "r²SCAN with spin–orbit coupling, in the projected form, by second variation, summed by tetrahedra", "program": "dft", "known_error": "On 20 ferromagnetic metals in our tests, given their measured structures and orders, it had the measured easy direction for 16 and the anisotropy constant within a factor of two for 10, but another order can reverse its sign. r²SCAN has no unique form for spins that can tilt. On 60 random magnets with small cells, in the DFT code but with smearing, older PAW data and coarser k-meshes, the spin–orbit part in its multicollinear form, which we trust less, differed from the projected form's by a median of 21%, and had the other sign for 6. In the projected form, second variation came within 10% of self-consistent runs for 56 of the 58 of those that had both."}, "notes": ["The anisotropy is for 0 K, and includes the dipolar energy. We haven't tested the orbital moments against measurements.", "An element's sites are numbered as they come in the structure.", "The remaining notes are on the crystal's structure and ground state.", "r²SCAN can give a metal moments that are too large, or that the real one lacks, and can choose the wrong order."], "structure": {"cell": {"a": 4.004, "c": 19.688}, "sites": [["Mn", "2a", 0, 0, 0], ["Pd", "2b", 0, 0, 0.5], ["Pd", "4d", 0, 0.5, 0.25], ["Pd", "8g", 0, 0.5, 0.0986], ["Ge", "4e", 0, 0, 0.3282]], "relaxed_in": "r²SCAN", "starting_structure": "a calculated one from the Alexandria database"}, "values": {"anisotropy_constant_MJ_per_m3": -0.19, "anisotropy_energy_meV_per_magnetic_atom": -0.19, "easy_plane_at_right_angles_to": "c", "direction_is_clear_of_the_k_point_error": true, "orbital_moments_μB": {"spins along c": {"Mn": 0.015, "Pd1": 0.006}, "spins along a": {"Mn": 0.014, "Pd1": 0.007}}}, "ground_state": {"method": "r²SCAN", "program": "dft", "energy_above_hull_meV_per_atom": 15, "magnetic_order": "antiferromagnetic"}, "notes_on_the_results": {"notes": ["In the calculated order, spins are parallel out to 8.95 Å, and opposed in all of the Mn–Mn pairs at 10.24 Å and in none at 11.33 Å. The real crystal's pattern can be another.", "Spin–orbit coupling is added to the collinear state by second variation. In r²SCAN the spin moments within atomic spheres are Mn ±4.27, Pd1 ±0.13, Pd3 ±0.05 μB.", "The spins lie in the plane at right angles to c. Along c they cost 0.189 meV per magnetic atom more, so K = −0.192 MJ/m³, to within about 0.003 from the k-points and how they are summed.", "In meV per magnetic atom, the energy along a less that along c is made of −0.075 from spin–orbit coupling in second variation with smearing, +0.004 from removing the smearing and −0.118 from the dipolar fields between the atoms (without a sample's shape). Half the change in each element's spin–orbit energy is Mn +0.030, Pd −0.126, Ge +0.020. That splits what two elements cause together equally between them, and would add up to the first part if second order were exact.", "Orbital moments are means over a site's atoms, projected on orthogonalised (Löwdin) atomic orbitals, in second variation, and positive where parallel to the atom's spin.", "The dipolar part is summed over the spin density of the run without spin–orbit coupling. It leaves out each atom's field on itself, taking an atom to be all the points that lie nearest to it.", "In its projected form, r²SCAN sees the spin density only along the direction that is being tested, so a tilt of the spins away from that direction has no exchange field.", "The finest k-mesh has 1,296 points. The directions' energies are summed on it by tetrahedra, which have no smearing but converge more slowly with the k-mesh. The density, the spin and orbital moments and the elements' shares have a Gaussian smearing of 0.1 eV. The PAW data and the cutoff, of 528 eV, are the defaults of the DFT code."]}, "run_times": {"this_property": ["r²SCAN single point (20 atoms, 162 k-points, spin-polarised): 48 s on 8 vCPUs (Intel Xeon).", "NumPy and SciPy, dipolar sum over the spin density: 16 s on 8 vCPUs (Intel Xeon).", "r²SCAN single point with force-theorem magnetic anisotropy, continued from the converged state, 2 runs (20 atoms, 162 k-points, spin-polarised): 3.1 min and 8.9 min (1,296-point k-mesh for the non-self-consistent bands) on 8 vCPUs (Intel Xeon).", "Together these used 1.7 vCPU-hours."]}}